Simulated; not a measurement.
{"formula": "Cs(NH3)NH2", "space_group": "Pnma", "property": "Seebeck coefficient against doping and temperature", "of": {"carriers": "holes"}, "method": {"name": "Boltzmann equation at a constant relaxation time, on r²SCAN's bands with spin–orbit coupling", "program": "The DFT code and BoltzTraP2 26.3.1", "known_error": "In our only tests with gaps over 1 eV in r²SCAN, on three oxides and TiCoSb, whose gaps reach 2.2 eV, it fell short of all 14 measured coefficients, typically by a third. Our checks add no k-points between the lines that a note describes, so a value can occasionally be off by several times what they show, above all where many bands cross near an edge, as in a supercell."}, "notes": ["Each mass is that of one parabolic band with as many holes and the same conductivity or Seebeck coefficient.", "The values without an axis are for grains of all orientations side by side.", "While one sign of carrier conducts, the coefficient depends on how the relaxation time changes with energy, and not on its length. The second set of values has scattering in proportion to the density of states, which in doped crystals missed measurements by more, nearly always falling short, and sometimes had the wrong sign.", "Doping only moves the Fermi level in the static crystal's bands, which is crude at 10²¹ per cm³. Phonon drag and polarons are left out, and whether the crystal can be so doped or so heated isn't calculated.", "The remaining notes are on the crystal's structure and ground state.", "The gap in r²SCAN is typically 20 to 30% too narrow, by our tests."], "caution": "Some of these results are doubtful; see the notes after them.", "structure": {"cell": {"a": 7.015, "b": 5.636, "c": 9.813}, "sites": [["Cs", "4c", 0.2047, 0.25, 0.0541], ["N", "4c", 0.1217, 0.25, 0.3695], ["N", "4c", 0.387, 0.25, 0.7231], ["H", "4c", 0.1164, 0.25, 0.4738], ["H", "4c", 0.2426, 0.25, 0.7121], ["H", "4c", 0.2658, 0.25, 0.3522], ["H", "8d", 0.0882, 0.6009, 0.282]], "relaxed_in": "r²SCAN", "starting_structure": "a calculated one from the Materials Project"}, "values": {"net_doping_per_cm3": [1e+18, 1e+19, 1e+20, 1e+21], "seebeck_coefficient_microvolt_per_K": {"300 K": [785, 587, 388, 182], "600 K": [807, 609, 410, 205], "900 K": [817, 618, 419, 216]}, "seebeck_coefficient_with_scattering_by_density_of_states_microvolt_per_K": {"300 K": [807, 609, 410, 206], "600 K": [822, 623, 424, 218], "900 K": [823, 624, 425, 220]}, "seebeck_coefficient_by_axis_microvolt_per_K": {"a": {"300 K": [761, 563, 364, 161], "600 K": [802, 603, 404, 203], "900 K": [821, 622, 423, 222]}, "b": {"300 K": [795, 596, 397, 189], "600 K": [810, 612, 413, 207], "900 K": [818, 619, 420, 216]}, "c": {"300 K": [758, 560, 361, 162], "600 K": [794, 596, 397, 194], "900 K": [809, 611, 412, 209]}}, "conductivity_over_relaxation_time_1e18_per_ohm_m_s": {"300 K": [0.0039, 0.039, 0.4, 4.1], "600 K": [0.0037, 0.037, 0.37, 3.7], "900 K": [0.0032, 0.032, 0.31, 3.0]}, "conductivity_over_relaxation_time_by_axis_1e18_per_ohm_m_s": {"a": {"300 K": [0.00093, 0.0093, 0.093, 0.88], "600 K": [0.00078, 0.0078, 0.078, 0.74], "900 K": [0.00066, 0.0066, 0.065, 0.63]}, "b": {"300 K": [0.0087, 0.087, 0.88, 9.3], "600 K": [0.0087, 0.087, 0.87, 8.6], "900 K": [0.0074, 0.074, 0.74, 7.1]}, "c": {"300 K": [0.0022, 0.022, 0.22, 2.0], "600 K": [0.0018, 0.018, 0.18, 1.7], "900 K": [0.0014, 0.014, 0.14, 1.3]}}, "fermi_level_below_the_valence_band_top_eV": {"300 K": [-0.18, -0.12, -0.06, 0.01], "600 K": [-0.4, -0.28, -0.16, -0.03], "900 K": [-0.63, -0.45, -0.27, -0.08]}, "conductivity_mass_in_electron_masses": {"300 K": [7.2, 7.2, 7.1, 6.9], "600 K": [7.5, 7.5, 7.5, 7.7], "900 K": [8.9, 8.9, 9.0, 9.3]}, "seebeck_mass_in_electron_masses": {"300 K": [9.6, 9.6, 9.5, 8.2], "600 K": [5.7, 5.7, 5.6, 5.0], "900 K": [4.1, 4.1, 4.0, 3.7]}, "highest_power_factor_over_relaxation_time_1e10_W_per_m_K2_s": {"300 K": 14, "600 K": 15, "900 K": 14}, "doping_at_that_power_factor_per_cm3": {"300 K": 1e+21, "600 K": 1e+21, "900 K": 1e+21}, "seebeck_coefficient_at_that_power_factor_microvolt_per_K": {"300 K": 182, "600 K": 205, "900 K": 216}, "gap_of_these_bands_eV": 2.81}, "ground_state": {"method": "r²SCAN", "program": "dft", "energy_above_hull_meV_per_atom": 15, "magnetic_order": "none"}, "notes_on_the_results": {"notes": ["The holes are so heavy that they may hop rather than move in bands, which the calculation assumes.", "The bands have a gap of 2.81 eV, against a gap of 2.81 eV without spin–orbit coupling.", "Within 0.3 eV of their top, the valence bands have maxima at Γ (one valley), at the zone-boundary point k = (0.5, 0, 0.5) (one valley, 0.02 eV lower), at Γ (one valley, 0.25 eV lower) and at the zone-boundary point k = (0, 0, 0.5) (one valley, 0.26 eV lower). Here k is in the reciprocal axes of the conventional cell. Valleys with a barrier of under 15 meV between them count as one. Where two bands cross, the interpolation can make the crossing look like a valley.", "The sums count the calculated bands' states within 1.2 eV of the band edges, with BoltzTraP2's limit on the Fermi function's argument (fd._FD_XMAX) set to 60. For the second set, our script finds the mean squared velocity at each energy in bins of 0.005 meV, on up to eight randomly shifted k-meshes.", "BoltzTraP2 interpolated the bands from 289 k-points that symmetry leaves distinct, and misses further points near the edges by about 1 meV. The crystal's lattice planes lie up to 9.8 Å apart, so each k-point near a band edge was put on a line of 12 across the zone, at right angles to those planes. As a check, the sums were repeated with lines of half as many, and with a Fourier series that is smoother from one line to the next, each time with other random shifts. That changes the given tables of Seebeck coefficients and conductivities by 4% or less, with a coefficient's size taken as at least 86 μV/K and at most 500.", "The highest power factor is sought among the dopings of 10¹⁷ to 10²¹ per cm³ that give the coefficient the carriers' own sign, and leave the Fermi level within 0.5 eV of the gap. At 300, 600 and 900 K it is still rising at one of those limits.", "The remaining notes are on the crystal's structure and ground state.", "The crystal lies 15 meV per atom above another structure of this formula, one from the Materials Project in space group Pnma too but with its atoms arranged differently."]}, "run_times": {"this_property": ["r²SCAN+SOC single point with band energies, 3 runs (32 atoms, 24 k-points): from 30 s (bands at 28 k-points) to 57 s (bands at 80 k-points) on 16 vCPUs (Intel Xeon), summing to 2.1 min.", "r²SCAN+SOC single point with band energies (32 atoms, 24 k-points, bands at 188 k-points): 2.5 min on 16 vCPUs (Intel Xeon).", "BoltzTraP2, band interpolation and Boltzmann transport, 3 runs (32 atoms, 6 bands): from 9 s (289 irreducible k-points) to 12 s (190 irreducible k-points) on 4 vCPUs (AMD EPYC), summing to 33 s.", "BoltzTraP2, band interpolation and search for valleys (32 atoms, 6 bands, 107 irreducible k-points): 2 s on 4 vCPUs (Intel Xeon).", "Together these used 76 vCPU-minutes."]}}